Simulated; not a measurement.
{"formula": "MnNi3", "space_group": "Pm-3m", "property": "a calculation that gave no result", "of": {"calculation": "a search for hops corrected by DFT", "settings": {"ion": "Ni", "by": "interstitial", "directions": 1}}, "method": {"name": "a search for hops corrected by DFT, for the crystal as relaxed in r²SCAN", "program": "UPET 0.3.1, and the DFT code"}, "notes": ["The remaining notes are on the crystal's structure and ground state.", "r²SCAN can give a metal moments that are too large, or that the real one lacks, and can choose the wrong order."], "structure": {"cell": {"a": 3.549}, "sites": [["Mn", "1a", 0, 0, 0], ["Ni", "3c", 0, 0.5, 0.5]], "relaxed_in": "r²SCAN", "starting_structure": "a measured one from the Crystallography Open Database"}, "ground_state": {"method": "r²SCAN", "program": "dft", "energy_above_hull_meV_per_atom": 0, "magnetic_order": "ferromagnetic"}, "notes_on_the_results": {"notes": ["No barrier is given for interstitial Ni, since one candidate hop's saddle wasn't reached or wasn't sought, and the learned potential's rough energy halfway along it leaves open that this hop gives a lower path. The search ran in the learned potential PET-OMat, in a supercell of 64 atoms that repeats every 10.0 Å, with the crystal's lattice held. The interstitial is neutral, since the crystal is a metal. As the potential relaxes it, without DFT, the interstitial can rest in several forms. Form A is a pair of Ni atoms 2.02 Å apart that share one Ni site. Form B, which is 0.77 eV higher, is a pair of Ni atoms 2.01 Å apart that share one Ni site. Energies are counted from the interstitial's lowest form, and the potential's values, with the same correction for the cell's size, are in brackets. Those values, all of the potential's other figures below and the lengths of the hops come from structures that the potential relaxed and DFT didn't. The interstitial's hop calculated in r²SCAN is one from form A to form A, in which 3 atoms move together, by 1.08, 1.00 and 1.00 Å, with its saddle at 0.25 eV (0.28). The potential's own energies, on structures that it relaxed and DFT didn't, give 0.28 eV. Taken as they stand, DFT's give a path in all three directions at 0.25 eV, which includes +0.04 eV for the cell's size, from structures that the potential relaxed and DFT didn't. That figure fails a check, so it may be far off, and doesn't count as a value. For such a defect a potential can be much farther from DFT than for a simple ion in a salt. In the supercell the potential has 0.24 eV for the saddle that limits its own easiest path, and on the same structures, with no atom moved, a second potential, MACE-MPA-0, has 0.18 eV."]}, "run_times": {"this_calculation": ["The learned potential PET-OMat, relaxations and nudged elastic bands for an interstitial's hops, then single points of the smaller cell in MACE-MPA-0 (65 atoms, at least 2 paths, minima and saddles relaxed again with 257 atoms): 2.5 min on 16 vCPUs (AMD EPYC).", "The learned potential PET-OMat, finite-difference Hessian to precondition DFT's steps, 2 runs (65 atoms): 35 to 40 s each on 4 vCPUs (Intel Xeon).", "r²SCAN single point, 4 runs (65 atoms, 4×4×4 k-mesh, spin-polarised): 71 s to 5.5 min each on 16 vCPUs (AMD EPYC), summing to 13 min.", "Together these used 4.1 vCPU-hours."]}}